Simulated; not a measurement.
{"series": "Quadrupole couplings: pairs of H in oxygen vacancies in amorphous In–Ga–Zn oxide (In:Ga:Zn = 3:1:2)", "what_changes": "the site", "about": "These values are gathered from the members' own records, and the series may have further members that aren't given here. A pair of members is compared in the methods that have both. The methods disagree on it if two put it in opposite orders, each by more than any stated margin, and it's otherwise too close to tell if one is within that margin. Signs are counted likewise. A percentage is null where the mean size is within the margin. Agreement between methods doesn't show that they're right.", "quantities": [{"quantity": "the size of ²H's C_Q at an H on metal at charge +2, in MHz", "methods_and_checks": ["Plane-wave PAW DFT in VASP 6.6.1, with the potentials In_d, Ga_d_GW, Zn, O and H, at 450 eV, in a periodic amorphous cell of about 72 metal atoms, made self-consistent at the one k-point (¼, ¼, ¼). Each run begins with a rough one in PBEsol, which in a charged cell gives a BRMIX warning, as it starts from neutral atoms. Every run is a single point at a structure that r²SCAN relaxed in our DFT code, in a cell that a learned potential had quenched. A defect's structure is a minimum from a search about one site. It needn't be the lowest there, nor its charge the stable one. The cell has one defect for about 100 O, and a uniform background cancels any charge. Its O are matched to the perfect film's by the least movement, which also names any vacant site, and a distance from the defect is from the nearest of that site and its H. r²SCAN and LAK are meta-GGAs, and HSE06 is a screened hybrid. A quadrupole coupling, as NMR sees it, is C_Q = eQV_zz/h, where V_zz is the largest principal value in size of the electric field gradient at the nucleus, with the atoms at rest and no spin. η is that tensor's asymmetry, from 0 to 1, and near 1 the sign of C_Q means little. Q is 2.85783 for ²H, −25.58 for ¹⁷O, 772 for ¹¹⁵In, 107 for ⁷¹Ga and 122 for ⁶⁷Zn, in mb (Pyykkö, Mol. Phys. 116, 1328, 2018), the last good to 8%. The cores are frozen, so their polarisation is left out. The atoms described are any H, any hydroxyl's O, the nearest metal to any H on metal and, where electrons are trapped, the nearby metal or pair of metals whose spheres gain most s electrons in r²SCAN. Beside an H, those must also match the metals that hold the electrons in our DFT code. If that leaves no O or no metal, the most changed one is added, which is that within 4 Å whose 1s level the defect moves most, up or down. In, Ga and Zn count as bonded to O within 2.65, 2.35 and 2.5 Å, and to H within 2.45, 2.2 and 2.25, and H to O within 1.3. Against PySCF's r²SCAN with all electrons in 11 small molecules, the gradients at In, Ga and Zn were on average 10 to 12% too small with the usual potentials, and 2 to 4% with semicore ones, which free the next s and p shells. With either they were about 4% too small at O, and 3% too large at H. In four cells of amorphous InGaZnO₄, semicore potentials raised In's by 10%, Ga's by 9% and Zn's by 4%. No value here is corrected for that. In five defects' cells with the usual potentials, a cutoff of 600 eV or four k-points moved an element's in r²SCAN by under 1% on average. No larger cell was tried, and no second code has repeated a film. Against seven measured couplings of Zn, Ga and O in crystalline oxides and hydroxides, r²SCAN's median miss was 20%, which misses our bar of 15%, LAK's 20% and HSE06's 18%. r²SCAN's were 20 to 26% too small at three Ga, 43% at the one Zn, and up to 17% too large at three O. With semicore potentials, which we tried afterwards, its median miss was 18%. We found none at In or H, or in a film."], "members": [{"member": "cell 1, site 154, H 167 (GaZn2)", "note": "Its form leaves a lasting rearrangement of the film.", "r²SCAN": 0.043, "LAK": 0.044, "HSE06": 0.045}, {"member": "cell 2, site 145, H 167 (In2)", "r²SCAN": 0.062, "LAK": 0.065, "HSE06": 0.062}, {"member": "cell 3, site 135, H 167 (InGa)", "r²SCAN": 0.069, "LAK": 0.072, "HSE06": 0.07}, {"member": "cell 4, site 73, H 167 (In2)", "r²SCAN": 0.054, "LAK": 0.056, "HSE06": 0.056}, {"member": "cell 5, site 86, H 167 (In3)", "note": "Its form leaves a lasting rearrangement of the film.", "r²SCAN": 0.045, "LAK": 0.047, "HSE06": 0.045}, {"member": "cell 6, site 148, H 167 (InZn2)", "r²SCAN": 0.03, "LAK": 0.031, "HSE06": 0.032}, {"member": "cell 7, site 103, H 167 (In3)", "r²SCAN": 0.028, "LAK": 0.029, "HSE06": 0.028}], "agreement": {"margin": 0.002, "all methods": {"on_each_member's_sign": {"agree": 7, "disagree": 0}, "on_each_pair's_order": {"agree": 19, "disagree": 0, "too_close_to_tell": 2}}, "LAK against r²SCAN": {"on_each_member's_sign": {"agree": 7, "disagree": 0}, "on_each_pair's_order": {"agree": 19, "disagree": 0, "too_close_to_tell": 2}, "mean_difference": 0.00186, "mean_absolute_difference_as_percent_of_the_mean_size": 3.9, "mean_absolute_difference_in_changes_between_members_as_percent_of_their_mean_size": 5.6}, "HSE06 against r²SCAN": {"on_each_member's_sign": {"agree": 7, "disagree": 0}, "on_each_pair's_order": {"agree": 19, "disagree": 0, "too_close_to_tell": 2}, "mean_difference": 0.001, "mean_absolute_difference_as_percent_of_the_mean_size": 2.1, "mean_absolute_difference_in_changes_between_members_as_percent_of_their_mean_size": 6.1}}}, {"quantity": "the size of ²H's C_Q at an H on metal at charge 0, in MHz", "methods_and_checks": ["Plane-wave PAW DFT in VASP 6.6.1, with the potentials In_d, Ga_d_GW, Zn, O and H, at 450 eV, in a periodic amorphous cell of about 72 metal atoms, made self-consistent at the one k-point (¼, ¼, ¼). Each run begins with a rough one in PBEsol, which in a charged cell gives a BRMIX warning, as it starts from neutral atoms. Every run is a single point at a structure that r²SCAN relaxed in our DFT code, in a cell that a learned potential had quenched. A defect's structure is a minimum from a search about one site. It needn't be the lowest there, nor its charge the stable one. The cell has one defect for about 100 O, and a uniform background cancels any charge. Its O are matched to the perfect film's by the least movement, which also names any vacant site, and a distance from the defect is from the nearest of that site and its H. r²SCAN and LAK are meta-GGAs, and HSE06 is a screened hybrid. A quadrupole coupling, as NMR sees it, is C_Q = eQV_zz/h, where V_zz is the largest principal value in size of the electric field gradient at the nucleus, with the atoms at rest and no spin. η is that tensor's asymmetry, from 0 to 1, and near 1 the sign of C_Q means little. Q is 2.85783 for ²H, −25.58 for ¹⁷O, 772 for ¹¹⁵In, 107 for ⁷¹Ga and 122 for ⁶⁷Zn, in mb (Pyykkö, Mol. Phys. 116, 1328, 2018), the last good to 8%. The cores are frozen, so their polarisation is left out. The atoms described are any H, any hydroxyl's O, the nearest metal to any H on metal and, where electrons are trapped, the nearby metal or pair of metals whose spheres gain most s electrons in r²SCAN. Beside an H, those must also match the metals that hold the electrons in our DFT code. If that leaves no O or no metal, the most changed one is added, which is that within 4 Å whose 1s level the defect moves most, up or down. In, Ga and Zn count as bonded to O within 2.65, 2.35 and 2.5 Å, and to H within 2.45, 2.2 and 2.25, and H to O within 1.3. Against PySCF's r²SCAN with all electrons in 11 small molecules, the gradients at In, Ga and Zn were on average 10 to 12% too small with the usual potentials, and 2 to 4% with semicore ones, which free the next s and p shells. With either they were about 4% too small at O, and 3% too large at H. In four cells of amorphous InGaZnO₄, semicore potentials raised In's by 10%, Ga's by 9% and Zn's by 4%. No value here is corrected for that. In five defects' cells with the usual potentials, a cutoff of 600 eV or four k-points moved an element's in r²SCAN by under 1% on average. No larger cell was tried, and no second code has repeated a film. Against seven measured couplings of Zn, Ga and O in crystalline oxides and hydroxides, r²SCAN's median miss was 20%, which misses our bar of 15%, LAK's 20% and HSE06's 18%. r²SCAN's were 20 to 26% too small at three Ga, 43% at the one Zn, and up to 17% too large at three O. With semicore potentials, which we tried afterwards, its median miss was 18%. We found none at In or H, or in a film."], "members": [{"member": "cell 1, site 154, H 167 (InZn)", "r²SCAN": 0.088, "LAK": 0.091, "HSE06": 0.091}, {"member": "cell 1, site 154, H 168 (GaZn)", "r²SCAN": 0.059, "LAK": 0.061, "HSE06": 0.062}, {"member": "cell 2, site 145, H 167 (In2)", "note": "Its form leaves a lasting rearrangement of the film.", "r²SCAN": 0.059, "LAK": 0.062, "HSE06": 0.06}, {"member": "cell 2, site 145, H 168 (InGa)", "note": "Its form leaves a lasting rearrangement of the film.", "r²SCAN": 0.054, "LAK": 0.057, "HSE06": 0.057}, {"member": "cell 3, site 135, H 167 (InGa)", "r²SCAN": 0.072, "LAK": 0.075, "HSE06": 0.072}, {"member": "cell 3, site 135, H 168 (In2)", "r²SCAN": 0.036, "LAK": 0.038, "HSE06": 0.038}, {"member": "cell 4, site 73, H 167 (In2)", "note": "Its form leaves a lasting rearrangement of the film. Its form lies over another that a wider search found at its site.", "r²SCAN": 0.057, "LAK": 0.059, "HSE06": 0.059}, {"member": "cell 4, site 73, H 168 (Zn2)", "note": "Its form leaves a lasting rearrangement of the film. Its form lies over another that a wider search found at its site.", "r²SCAN": 0.053, "LAK": 0.055, "HSE06": 0.055}, {"member": "cell 4, site 73, from a later search, H 167 (In2)", "note": "Its form leaves a lasting rearrangement of the film.", "r²SCAN": 0.055, "LAK": 0.057, "HSE06": 0.057}, {"member": "cell 4, site 73, from a later search, H 168 (GaZn)", "note": "Its form leaves a lasting rearrangement of the film.", "r²SCAN": 0.085, "LAK": 0.088, "HSE06": 0.088}, {"member": "cell 5, site 86, H 167 (In3)", "r²SCAN": 0.041, "LAK": 0.043, "HSE06": 0.043}, {"member": "cell 5, site 86, H 168 (In2)", "r²SCAN": 0.066, "LAK": 0.069, "HSE06": 0.068}, {"member": "cell 6, site 148, H 167 (InZn)", "r²SCAN": 0.061, "LAK": 0.063, "HSE06": 0.064}, {"member": "cell 6, site 148, H 168 (InZn)", "r²SCAN": 0.054, "LAK": 0.055, "HSE06": 0.055}, {"member": "cell 7, site 103, H 167 (In3)", "r²SCAN": 0.024, "LAK": 0.026, "HSE06": 0.025}, {"member": "cell 7, site 103, H 168 (In2)", "r²SCAN": 0.054, "LAK": 0.056, "HSE06": 0.054}], "agreement": {"margin": 0.002, "all methods": {"on_each_member's_sign": {"agree": 16, "disagree": 0}, "on_each_pair's_order": {"agree": 103, "disagree": 0, "too_close_to_tell": 17}}, "LAK against r²SCAN": {"on_each_member's_sign": {"agree": 16, "disagree": 0}, "on_each_pair's_order": {"agree": 103, "disagree": 0, "too_close_to_tell": 17}, "mean_difference": 0.00231, "mean_absolute_difference_as_percent_of_the_mean_size": 4.0, "mean_absolute_difference_in_changes_between_members_as_percent_of_their_mean_size": 3.5}, "HSE06 against r²SCAN": {"on_each_member's_sign": {"agree": 16, "disagree": 0}, "on_each_pair's_order": {"agree": 103, "disagree": 0, "too_close_to_tell": 17}, "mean_difference": 0.00187, "mean_absolute_difference_as_percent_of_the_mean_size": 3.3, "mean_absolute_difference_in_changes_between_members_as_percent_of_their_mean_size": 6.4}}}, {"quantity": "the size of ²H's C_Q at a hydroxyl's H at charge +2, in MHz", "methods_and_checks": ["Plane-wave PAW DFT in VASP 6.6.1, with the potentials In_d, Ga_d_GW, Zn, O and H, at 450 eV, in a periodic amorphous cell of about 72 metal atoms, made self-consistent at the one k-point (¼, ¼, ¼). Each run begins with a rough one in PBEsol, which in a charged cell gives a BRMIX warning, as it starts from neutral atoms. Every run is a single point at a structure that r²SCAN relaxed in our DFT code, in a cell that a learned potential had quenched. A defect's structure is a minimum from a search about one site. It needn't be the lowest there, nor its charge the stable one. The cell has one defect for about 100 O, and a uniform background cancels any charge. Its O are matched to the perfect film's by the least movement, which also names any vacant site, and a distance from the defect is from the nearest of that site and its H. r²SCAN and LAK are meta-GGAs, and HSE06 is a screened hybrid. A quadrupole coupling, as NMR sees it, is C_Q = eQV_zz/h, where V_zz is the largest principal value in size of the electric field gradient at the nucleus, with the atoms at rest and no spin. η is that tensor's asymmetry, from 0 to 1, and near 1 the sign of C_Q means little. Q is 2.85783 for ²H, −25.58 for ¹⁷O, 772 for ¹¹⁵In, 107 for ⁷¹Ga and 122 for ⁶⁷Zn, in mb (Pyykkö, Mol. Phys. 116, 1328, 2018), the last good to 8%. The cores are frozen, so their polarisation is left out. The atoms described are any H, any hydroxyl's O, the nearest metal to any H on metal and, where electrons are trapped, the nearby metal or pair of metals whose spheres gain most s electrons in r²SCAN. Beside an H, those must also match the metals that hold the electrons in our DFT code. If that leaves no O or no metal, the most changed one is added, which is that within 4 Å whose 1s level the defect moves most, up or down. In, Ga and Zn count as bonded to O within 2.65, 2.35 and 2.5 Å, and to H within 2.45, 2.2 and 2.25, and H to O within 1.3. Against PySCF's r²SCAN with all electrons in 11 small molecules, the gradients at In, Ga and Zn were on average 10 to 12% too small with the usual potentials, and 2 to 4% with semicore ones, which free the next s and p shells. With either they were about 4% too small at O, and 3% too large at H. In four cells of amorphous InGaZnO₄, semicore potentials raised In's by 10%, Ga's by 9% and Zn's by 4%. No value here is corrected for that. In five defects' cells with the usual potentials, a cutoff of 600 eV or four k-points moved an element's in r²SCAN by under 1% on average. No larger cell was tried, and no second code has repeated a film. Against seven measured couplings of Zn, Ga and O in crystalline oxides and hydroxides, r²SCAN's median miss was 20%, which misses our bar of 15%, LAK's 20% and HSE06's 18%. r²SCAN's were 20 to 26% too small at three Ga, 43% at the one Zn, and up to 17% too large at three O. With semicore potentials, which we tried afterwards, its median miss was 18%. We found none at In or H, or in a film."], "members": [{"member": "cell 1, site 154, H 168 (In2Zn)", "note": "Its form leaves a lasting rearrangement of the film.", "r²SCAN": 0.14, "LAK": 0.136, "HSE06": 0.14}, {"member": "cell 2, site 145, H 168 (GaZn)", "r²SCAN": 0.214, "LAK": 0.211, "HSE06": 0.215}, {"member": "cell 3, site 135, H 168 (In2)", "r²SCAN": 0.303, "LAK": 0.304, "HSE06": 0.306}, {"member": "cell 4, site 73, H 168 (In3)", "r²SCAN": 0.192, "LAK": 0.19, "HSE06": 0.193}, {"member": "cell 5, site 86, H 168 (In3)", "note": "Its form leaves a lasting rearrangement of the film.", "r²SCAN": 0.28, "LAK": 0.28, "HSE06": 0.282}, {"member": "cell 6, site 148, H 168 (In2Zn)", "r²SCAN": 0.207, "LAK": 0.205, "HSE06": 0.208}, {"member": "cell 7, site 103, H 168 (InZn2)", "r²SCAN": 0.303, "LAK": 0.304, "HSE06": 0.305}], "agreement": {"margin": 0.002, "all methods": {"on_each_member's_sign": {"agree": 7, "disagree": 0}, "on_each_pair's_order": {"agree": 20, "disagree": 0, "too_close_to_tell": 1}}, "LAK against r²SCAN": {"on_each_member's_sign": {"agree": 7, "disagree": 0}, "on_each_pair's_order": {"agree": 20, "disagree": 0, "too_close_to_tell": 1}, "mean_difference": -0.00129, "mean_absolute_difference_as_percent_of_the_mean_size": 0.8, "mean_absolute_difference_in_changes_between_members_as_percent_of_their_mean_size": 3.2}, "HSE06 against r²SCAN": {"on_each_member's_sign": {"agree": 7, "disagree": 0}, "on_each_pair's_order": {"agree": 20, "disagree": 0, "too_close_to_tell": 1}, "mean_difference": 0.00143, "mean_absolute_difference_as_percent_of_the_mean_size": 0.6, "mean_absolute_difference_in_changes_between_members_as_percent_of_their_mean_size": 1.5}}}, {"quantity": "the size of ¹⁷O's C_Q at a hydroxyl's O at charge +2, in MHz", "methods_and_checks": ["Plane-wave PAW DFT in VASP 6.6.1, with the potentials In_d, Ga_d_GW, Zn, O and H, at 450 eV, in a periodic amorphous cell of about 72 metal atoms, made self-consistent at the one k-point (¼, ¼, ¼). Each run begins with a rough one in PBEsol, which in a charged cell gives a BRMIX warning, as it starts from neutral atoms. Every run is a single point at a structure that r²SCAN relaxed in our DFT code, in a cell that a learned potential had quenched. A defect's structure is a minimum from a search about one site. It needn't be the lowest there, nor its charge the stable one. The cell has one defect for about 100 O, and a uniform background cancels any charge. Its O are matched to the perfect film's by the least movement, which also names any vacant site, and a distance from the defect is from the nearest of that site and its H. r²SCAN and LAK are meta-GGAs, and HSE06 is a screened hybrid. A quadrupole coupling, as NMR sees it, is C_Q = eQV_zz/h, where V_zz is the largest principal value in size of the electric field gradient at the nucleus, with the atoms at rest and no spin. η is that tensor's asymmetry, from 0 to 1, and near 1 the sign of C_Q means little. Q is 2.85783 for ²H, −25.58 for ¹⁷O, 772 for ¹¹⁵In, 107 for ⁷¹Ga and 122 for ⁶⁷Zn, in mb (Pyykkö, Mol. Phys. 116, 1328, 2018), the last good to 8%. The cores are frozen, so their polarisation is left out. The atoms described are any H, any hydroxyl's O, the nearest metal to any H on metal and, where electrons are trapped, the nearby metal or pair of metals whose spheres gain most s electrons in r²SCAN. Beside an H, those must also match the metals that hold the electrons in our DFT code. If that leaves no O or no metal, the most changed one is added, which is that within 4 Å whose 1s level the defect moves most, up or down. In, Ga and Zn count as bonded to O within 2.65, 2.35 and 2.5 Å, and to H within 2.45, 2.2 and 2.25, and H to O within 1.3. Against PySCF's r²SCAN with all electrons in 11 small molecules, the gradients at In, Ga and Zn were on average 10 to 12% too small with the usual potentials, and 2 to 4% with semicore ones, which free the next s and p shells. With either they were about 4% too small at O, and 3% too large at H. In four cells of amorphous InGaZnO₄, semicore potentials raised In's by 10%, Ga's by 9% and Zn's by 4%. No value here is corrected for that. In five defects' cells with the usual potentials, a cutoff of 600 eV or four k-points moved an element's in r²SCAN by under 1% on average. No larger cell was tried, and no second code has repeated a film. Against seven measured couplings of Zn, Ga and O in crystalline oxides and hydroxides, r²SCAN's median miss was 20%, which misses our bar of 15%, LAK's 20% and HSE06's 18%. r²SCAN's were 20 to 26% too small at three Ga, 43% at the one Zn, and up to 17% too large at three O. With semicore potentials, which we tried afterwards, its median miss was 18%. We found none at In or H, or in a film."], "members": [{"member": "cell 1, site 154, O 105 (In2Zn)", "note": "Its form leaves a lasting rearrangement of the film.", "r²SCAN": 3.1, "LAK": 3.5, "HSE06": 3.06}, {"member": "cell 2, site 145, O 93 (GaZn)", "r²SCAN": 4.93, "LAK": 5.11, "HSE06": 5.02}, {"member": "cell 3, site 135, O 142 (In2)", "r²SCAN": 6.57, "LAK": 6.9, "HSE06": 6.57}, {"member": "cell 4, site 73, O 141 (In3)", "r²SCAN": 4.44, "LAK": 4.77, "HSE06": 4.39}, {"member": "cell 5, site 86, O 122 (In3)", "note": "Its form leaves a lasting rearrangement of the film.", "r²SCAN": 5.99, "LAK": 6.25, "HSE06": 6.01}, {"member": "cell 6, site 148, O 77 (In2Zn)", "r²SCAN": 4.93, "LAK": 5.23, "HSE06": 4.93}, {"member": "cell 7, site 103, O 123 (InZn2)", "r²SCAN": 6.45, "LAK": 6.79, "HSE06": 6.46}], "agreement": {"margin": 0.02, "all methods": {"on_each_member's_sign": {"agree": 7, "disagree": 0}, "on_each_pair's_order": {"agree": 20, "disagree": 1}}, "LAK against r²SCAN": {"on_each_member's_sign": {"agree": 7, "disagree": 0}, "on_each_pair's_order": {"agree": 20, "disagree": 0, "too_close_to_tell": 1}, "mean_difference": 0.306, "mean_absolute_difference_as_percent_of_the_mean_size": 5.9, "mean_absolute_difference_in_changes_between_members_as_percent_of_their_mean_size": 5.5}, "HSE06 against r²SCAN": {"on_each_member's_sign": {"agree": 7, "disagree": 0}, "on_each_pair's_order": {"agree": 20, "disagree": 0, "too_close_to_tell": 1}, "mean_difference": 0.00429, "mean_absolute_difference_as_percent_of_the_mean_size": 0.6, "mean_absolute_difference_in_changes_between_members_as_percent_of_their_mean_size": 3.6}}}, {"quantity": "the size of ¹⁷O's C_Q at the most changed O within 4 Å at charge 0, in MHz", "methods_and_checks": ["Plane-wave PAW DFT in VASP 6.6.1, with the potentials In_d, Ga_d_GW, Zn, O and H, at 450 eV, in a periodic amorphous cell of about 72 metal atoms, made self-consistent at the one k-point (¼, ¼, ¼). Each run begins with a rough one in PBEsol, which in a charged cell gives a BRMIX warning, as it starts from neutral atoms. Every run is a single point at a structure that r²SCAN relaxed in our DFT code, in a cell that a learned potential had quenched. A defect's structure is a minimum from a search about one site. It needn't be the lowest there, nor its charge the stable one. The cell has one defect for about 100 O, and a uniform background cancels any charge. Its O are matched to the perfect film's by the least movement, which also names any vacant site, and a distance from the defect is from the nearest of that site and its H. r²SCAN and LAK are meta-GGAs, and HSE06 is a screened hybrid. A quadrupole coupling, as NMR sees it, is C_Q = eQV_zz/h, where V_zz is the largest principal value in size of the electric field gradient at the nucleus, with the atoms at rest and no spin. η is that tensor's asymmetry, from 0 to 1, and near 1 the sign of C_Q means little. Q is 2.85783 for ²H, −25.58 for ¹⁷O, 772 for ¹¹⁵In, 107 for ⁷¹Ga and 122 for ⁶⁷Zn, in mb (Pyykkö, Mol. Phys. 116, 1328, 2018), the last good to 8%. The cores are frozen, so their polarisation is left out. The atoms described are any H, any hydroxyl's O, the nearest metal to any H on metal and, where electrons are trapped, the nearby metal or pair of metals whose spheres gain most s electrons in r²SCAN. Beside an H, those must also match the metals that hold the electrons in our DFT code. If that leaves no O or no metal, the most changed one is added, which is that within 4 Å whose 1s level the defect moves most, up or down. In, Ga and Zn count as bonded to O within 2.65, 2.35 and 2.5 Å, and to H within 2.45, 2.2 and 2.25, and H to O within 1.3. Against PySCF's r²SCAN with all electrons in 11 small molecules, the gradients at In, Ga and Zn were on average 10 to 12% too small with the usual potentials, and 2 to 4% with semicore ones, which free the next s and p shells. With either they were about 4% too small at O, and 3% too large at H. In four cells of amorphous InGaZnO₄, semicore potentials raised In's by 10%, Ga's by 9% and Zn's by 4%. No value here is corrected for that. In five defects' cells with the usual potentials, a cutoff of 600 eV or four k-points moved an element's in r²SCAN by under 1% on average. No larger cell was tried, and no second code has repeated a film. Against seven measured couplings of Zn, Ga and O in crystalline oxides and hydroxides, r²SCAN's median miss was 20%, which misses our bar of 15%, LAK's 20% and HSE06's 18%. r²SCAN's were 20 to 26% too small at three Ga, 43% at the one Zn, and up to 17% too large at three O. With semicore potentials, which we tried afterwards, its median miss was 18%. We found none at In or H, or in a film."], "members": [{"member": "cell 1, site 154, O 109 (InZn2)", "r²SCAN": 6.03, "LAK": 5.59, "HSE06": 6.22}, {"member": "cell 2, site 145, O 85 (InGa2Zn)", "note": "Its form leaves a lasting rearrangement of the film.", "r²SCAN": 2.63, "LAK": 2.44, "HSE06": 2.8}, {"member": "cell 3, site 135, O 139 (In3Zn)", "r²SCAN": 1.62, "LAK": 1.5, "HSE06": 1.69}, {"member": "cell 4, site 73, O 148 (In2Zn2)", "note": "Its form leaves a lasting rearrangement of the film. Its form lies over another that a wider search found at its site.", "r²SCAN": 2.55, "LAK": 2.36, "HSE06": 2.73}, {"member": "cell 4, site 73, from a later search, O 115 (GaZn3)", "note": "Its form leaves a lasting rearrangement of the film.", "r²SCAN": 3.36, "LAK": 3.22, "HSE06": 3.51}, {"member": "cell 5, site 86, O 110 (In2Zn)", "r²SCAN": 5.41, "LAK": 5.05, "HSE06": 5.63}, {"member": "cell 6, site 148, O 83 (InGaZn2)", "r²SCAN": 3.35, "LAK": 3.05, "HSE06": 3.55}, {"member": "cell 7, site 103, O 87 (In3Zn)", "r²SCAN": 2.94, "LAK": 2.81, "HSE06": 3.05}], "agreement": {"margin": 0.02, "all methods": {"on_each_member's_sign": {"agree": 8, "disagree": 0}, "on_each_pair's_order": {"agree": 27, "disagree": 1}}, "LAK against r²SCAN": {"on_each_member's_sign": {"agree": 8, "disagree": 0}, "on_each_pair's_order": {"agree": 27, "disagree": 0, "too_close_to_tell": 1}, "mean_difference": -0.234, "mean_absolute_difference_as_percent_of_the_mean_size": 6.7, "mean_absolute_difference_in_changes_between_members_as_percent_of_their_mean_size": 8.1}, "HSE06 against r²SCAN": {"on_each_member's_sign": {"agree": 8, "disagree": 0}, "on_each_pair's_order": {"agree": 27, "disagree": 0, "too_close_to_tell": 1}, "mean_difference": 0.161, "mean_absolute_difference_as_percent_of_the_mean_size": 4.6, "mean_absolute_difference_in_changes_between_members_as_percent_of_their_mean_size": 3.4}}}, {"quantity": "the size of ⁶⁷Zn's C_Q at the nearest metal to an H on metal at charge 0, in MHz", "methods_and_checks": ["Plane-wave PAW DFT in VASP 6.6.1, with the potentials In_d, Ga_d_GW, Zn, O and H, at 450 eV, in a periodic amorphous cell of about 72 metal atoms, made self-consistent at the one k-point (¼, ¼, ¼). Each run begins with a rough one in PBEsol, which in a charged cell gives a BRMIX warning, as it starts from neutral atoms. Every run is a single point at a structure that r²SCAN relaxed in our DFT code, in a cell that a learned potential had quenched. A defect's structure is a minimum from a search about one site. It needn't be the lowest there, nor its charge the stable one. The cell has one defect for about 100 O, and a uniform background cancels any charge. Its O are matched to the perfect film's by the least movement, which also names any vacant site, and a distance from the defect is from the nearest of that site and its H. r²SCAN and LAK are meta-GGAs, and HSE06 is a screened hybrid. A quadrupole coupling, as NMR sees it, is C_Q = eQV_zz/h, where V_zz is the largest principal value in size of the electric field gradient at the nucleus, with the atoms at rest and no spin. η is that tensor's asymmetry, from 0 to 1, and near 1 the sign of C_Q means little. Q is 2.85783 for ²H, −25.58 for ¹⁷O, 772 for ¹¹⁵In, 107 for ⁷¹Ga and 122 for ⁶⁷Zn, in mb (Pyykkö, Mol. Phys. 116, 1328, 2018), the last good to 8%. The cores are frozen, so their polarisation is left out. The atoms described are any H, any hydroxyl's O, the nearest metal to any H on metal and, where electrons are trapped, the nearby metal or pair of metals whose spheres gain most s electrons in r²SCAN. Beside an H, those must also match the metals that hold the electrons in our DFT code. If that leaves no O or no metal, the most changed one is added, which is that within 4 Å whose 1s level the defect moves most, up or down. In, Ga and Zn count as bonded to O within 2.65, 2.35 and 2.5 Å, and to H within 2.45, 2.2 and 2.25, and H to O within 1.3. Against PySCF's r²SCAN with all electrons in 11 small molecules, the gradients at In, Ga and Zn were on average 10 to 12% too small with the usual potentials, and 2 to 4% with semicore ones, which free the next s and p shells. With either they were about 4% too small at O, and 3% too large at H. In four cells of amorphous InGaZnO₄, semicore potentials raised In's by 10%, Ga's by 9% and Zn's by 4%. No value here is corrected for that. In five defects' cells with the usual potentials, a cutoff of 600 eV or four k-points moved an element's in r²SCAN by under 1% on average. No larger cell was tried, and no second code has repeated a film. Against seven measured couplings of Zn, Ga and O in crystalline oxides and hydroxides, r²SCAN's median miss was 20%, which misses our bar of 15%, LAK's 20% and HSE06's 18%. r²SCAN's were 20 to 26% too small at three Ga, 43% at the one Zn, and up to 17% too large at three O. With semicore potentials, which we tried afterwards, its median miss was 18%. We found none at In or H, or in a film."], "members": [{"member": "cell 1, site 154, Zn 52 (3 O and 1 H)", "r²SCAN": 16.5, "LAK": 16.5, "HSE06": 17.0}, {"member": "cell 1, site 154, Zn 68 (3 O and 1 H)", "r²SCAN": 26.2, "LAK": 27.0, "HSE06": 26.9}, {"member": "cell 4, site 73, Zn 67 (3 O and 1 H)", "note": "Its form leaves a lasting rearrangement of the film. Its form lies over another that a wider search found at its site.", "r²SCAN": 35.4, "LAK": 36.1, "HSE06": 36.4}, {"member": "cell 6, site 148, Zn 58 (3 O and 1 H)", "r²SCAN": 24.1, "LAK": 24.7, "HSE06": 24.8}, {"member": "cell 6, site 148, Zn 71 (3 O and 1 H)", "r²SCAN": 10.6, "LAK": 10.9, "HSE06": 11.0}], "agreement": {"margin": 0.2, "all methods": {"on_each_member's_sign": {"agree": 5, "disagree": 0}, "on_each_pair's_order": {"agree": 10, "disagree": 0}}, "LAK against r²SCAN": {"on_each_member's_sign": {"agree": 5, "disagree": 0}, "on_each_pair's_order": {"agree": 10, "disagree": 0}, "mean_difference": 0.48, "mean_absolute_difference_as_percent_of_the_mean_size": 2.1, "mean_absolute_difference_in_changes_between_members_as_percent_of_their_mean_size": 3.4}, "HSE06 against r²SCAN": {"on_each_member's_sign": {"agree": 5, "disagree": 0}, "on_each_pair's_order": {"agree": 10, "disagree": 0}, "mean_difference": 0.66, "mean_absolute_difference_as_percent_of_the_mean_size": 2.9, "mean_absolute_difference_in_changes_between_members_as_percent_of_their_mean_size": 2.4}}}, {"quantity": "the size of ⁶⁷Zn's C_Q at the nearest metal to an H on metal at charge +2, in MHz", "methods_and_checks": ["Plane-wave PAW DFT in VASP 6.6.1, with the potentials In_d, Ga_d_GW, Zn, O and H, at 450 eV, in a periodic amorphous cell of about 72 metal atoms, made self-consistent at the one k-point (¼, ¼, ¼). Each run begins with a rough one in PBEsol, which in a charged cell gives a BRMIX warning, as it starts from neutral atoms. Every run is a single point at a structure that r²SCAN relaxed in our DFT code, in a cell that a learned potential had quenched. A defect's structure is a minimum from a search about one site. It needn't be the lowest there, nor its charge the stable one. The cell has one defect for about 100 O, and a uniform background cancels any charge. Its O are matched to the perfect film's by the least movement, which also names any vacant site, and a distance from the defect is from the nearest of that site and its H. r²SCAN and LAK are meta-GGAs, and HSE06 is a screened hybrid. A quadrupole coupling, as NMR sees it, is C_Q = eQV_zz/h, where V_zz is the largest principal value in size of the electric field gradient at the nucleus, with the atoms at rest and no spin. η is that tensor's asymmetry, from 0 to 1, and near 1 the sign of C_Q means little. Q is 2.85783 for ²H, −25.58 for ¹⁷O, 772 for ¹¹⁵In, 107 for ⁷¹Ga and 122 for ⁶⁷Zn, in mb (Pyykkö, Mol. Phys. 116, 1328, 2018), the last good to 8%. The cores are frozen, so their polarisation is left out. The atoms described are any H, any hydroxyl's O, the nearest metal to any H on metal and, where electrons are trapped, the nearby metal or pair of metals whose spheres gain most s electrons in r²SCAN. Beside an H, those must also match the metals that hold the electrons in our DFT code. If that leaves no O or no metal, the most changed one is added, which is that within 4 Å whose 1s level the defect moves most, up or down. In, Ga and Zn count as bonded to O within 2.65, 2.35 and 2.5 Å, and to H within 2.45, 2.2 and 2.25, and H to O within 1.3. Against PySCF's r²SCAN with all electrons in 11 small molecules, the gradients at In, Ga and Zn were on average 10 to 12% too small with the usual potentials, and 2 to 4% with semicore ones, which free the next s and p shells. With either they were about 4% too small at O, and 3% too large at H. In four cells of amorphous InGaZnO₄, semicore potentials raised In's by 10%, Ga's by 9% and Zn's by 4%. No value here is corrected for that. In five defects' cells with the usual potentials, a cutoff of 600 eV or four k-points moved an element's in r²SCAN by under 1% on average. No larger cell was tried, and no second code has repeated a film. Against seven measured couplings of Zn, Ga and O in crystalline oxides and hydroxides, r²SCAN's median miss was 20%, which misses our bar of 15%, LAK's 20% and HSE06's 18%. r²SCAN's were 20 to 26% too small at three Ga, 43% at the one Zn, and up to 17% too large at three O. With semicore potentials, which we tried afterwards, its median miss was 18%. We found none at In or H, or in a film."], "members": [{"member": "cell 1, site 154, Zn 68 (3 O and 1 H)", "note": "Its form leaves a lasting rearrangement of the film.", "r²SCAN": 5.4, "LAK": 5.4, "HSE06": 5.6}, {"member": "cell 6, site 148, Zn 58 (3 O and 1 H)", "r²SCAN": 23.1, "LAK": 23.2, "HSE06": 23.3}], "agreement": {"margin": 0.2, "all methods": {"on_each_member's_sign": {"agree": 2, "disagree": 0}, "on_each_pair's_order": {"agree": 1, "disagree": 0}}, "LAK against r²SCAN": {"on_each_member's_sign": {"agree": 2, "disagree": 0}, "on_each_pair's_order": {"agree": 1, "disagree": 0}, "mean_difference": 0.05, "mean_absolute_difference_as_percent_of_the_mean_size": 0.4, "mean_absolute_difference_in_changes_between_members_as_percent_of_their_mean_size": 0.6}, "HSE06 against r²SCAN": {"on_each_member's_sign": {"agree": 2, "disagree": 0}, "on_each_pair's_order": {"agree": 1, "disagree": 0}, "mean_difference": 0.2, "mean_absolute_difference_as_percent_of_the_mean_size": 1.4, "mean_absolute_difference_in_changes_between_members_as_percent_of_their_mean_size": 0.0}}}, {"quantity": "the size of ⁷¹Ga's C_Q at the nearest metal to an H on metal at charge 0, in MHz", "methods_and_checks": ["Plane-wave PAW DFT in VASP 6.6.1, with the potentials In_d, Ga_d_GW, Zn, O and H, at 450 eV, in a periodic amorphous cell of about 72 metal atoms, made self-consistent at the one k-point (¼, ¼, ¼). Each run begins with a rough one in PBEsol, which in a charged cell gives a BRMIX warning, as it starts from neutral atoms. Every run is a single point at a structure that r²SCAN relaxed in our DFT code, in a cell that a learned potential had quenched. A defect's structure is a minimum from a search about one site. It needn't be the lowest there, nor its charge the stable one. The cell has one defect for about 100 O, and a uniform background cancels any charge. Its O are matched to the perfect film's by the least movement, which also names any vacant site, and a distance from the defect is from the nearest of that site and its H. r²SCAN and LAK are meta-GGAs, and HSE06 is a screened hybrid. A quadrupole coupling, as NMR sees it, is C_Q = eQV_zz/h, where V_zz is the largest principal value in size of the electric field gradient at the nucleus, with the atoms at rest and no spin. η is that tensor's asymmetry, from 0 to 1, and near 1 the sign of C_Q means little. Q is 2.85783 for ²H, −25.58 for ¹⁷O, 772 for ¹¹⁵In, 107 for ⁷¹Ga and 122 for ⁶⁷Zn, in mb (Pyykkö, Mol. Phys. 116, 1328, 2018), the last good to 8%. The cores are frozen, so their polarisation is left out. The atoms described are any H, any hydroxyl's O, the nearest metal to any H on metal and, where electrons are trapped, the nearby metal or pair of metals whose spheres gain most s electrons in r²SCAN. Beside an H, those must also match the metals that hold the electrons in our DFT code. If that leaves no O or no metal, the most changed one is added, which is that within 4 Å whose 1s level the defect moves most, up or down. In, Ga and Zn count as bonded to O within 2.65, 2.35 and 2.5 Å, and to H within 2.45, 2.2 and 2.25, and H to O within 1.3. Against PySCF's r²SCAN with all electrons in 11 small molecules, the gradients at In, Ga and Zn were on average 10 to 12% too small with the usual potentials, and 2 to 4% with semicore ones, which free the next s and p shells. With either they were about 4% too small at O, and 3% too large at H. In four cells of amorphous InGaZnO₄, semicore potentials raised In's by 10%, Ga's by 9% and Zn's by 4%. No value here is corrected for that. In five defects' cells with the usual potentials, a cutoff of 600 eV or four k-points moved an element's in r²SCAN by under 1% on average. No larger cell was tried, and no second code has repeated a film. Against seven measured couplings of Zn, Ga and O in crystalline oxides and hydroxides, r²SCAN's median miss was 20%, which misses our bar of 15%, LAK's 20% and HSE06's 18%. r²SCAN's were 20 to 26% too small at three Ga, 43% at the one Zn, and up to 17% too large at three O. With semicore potentials, which we tried afterwards, its median miss was 18%. We found none at In or H, or in a film."], "members": [{"member": "cell 2, site 145, Ga 46 (5 O and 1 H)", "note": "Its form leaves a lasting rearrangement of the film.", "r²SCAN": 9.5, "LAK": 9.5, "HSE06": 9.7}, {"member": "cell 3, site 135, Ga 45 (3 O and 1 H)", "r²SCAN": 12.0, "LAK": 11.7, "HSE06": 11.8}, {"member": "cell 4, site 73, from a later search, Ga 46 (4 O and 1 H)", "note": "Its form leaves a lasting rearrangement of the film.", "r²SCAN": 13.2, "LAK": 13.4, "HSE06": 13.5}], "agreement": {"margin": 0.2, "all methods": {"on_each_member's_sign": {"agree": 3, "disagree": 0}, "on_each_pair's_order": {"agree": 3, "disagree": 0}}, "LAK against r²SCAN": {"on_each_member's_sign": {"agree": 3, "disagree": 0}, "on_each_pair's_order": {"agree": 3, "disagree": 0}, "mean_difference": -0.0333, "mean_absolute_difference_as_percent_of_the_mean_size": 1.4, "mean_absolute_difference_in_changes_between_members_as_percent_of_their_mean_size": 13.5}, "HSE06 against r²SCAN": {"on_each_member's_sign": {"agree": 3, "disagree": 0}, "on_each_pair's_order": {"agree": 3, "disagree": 0}, "mean_difference": 0.1, "mean_absolute_difference_as_percent_of_the_mean_size": 2.0, "mean_absolute_difference_in_changes_between_members_as_percent_of_their_mean_size": 13.5}}}, {"quantity": "the size of ¹¹⁵In's C_Q at the nearest metal to an H on metal at charge +2, in MHz", "methods_and_checks": ["Plane-wave PAW DFT in VASP 6.6.1, with the potentials In_d, Ga_d_GW, Zn, O and H, at 450 eV, in a periodic amorphous cell of about 72 metal atoms, made self-consistent at the one k-point (¼, ¼, ¼). Each run begins with a rough one in PBEsol, which in a charged cell gives a BRMIX warning, as it starts from neutral atoms. Every run is a single point at a structure that r²SCAN relaxed in our DFT code, in a cell that a learned potential had quenched. A defect's structure is a minimum from a search about one site. It needn't be the lowest there, nor its charge the stable one. The cell has one defect for about 100 O, and a uniform background cancels any charge. Its O are matched to the perfect film's by the least movement, which also names any vacant site, and a distance from the defect is from the nearest of that site and its H. r²SCAN and LAK are meta-GGAs, and HSE06 is a screened hybrid. A quadrupole coupling, as NMR sees it, is C_Q = eQV_zz/h, where V_zz is the largest principal value in size of the electric field gradient at the nucleus, with the atoms at rest and no spin. η is that tensor's asymmetry, from 0 to 1, and near 1 the sign of C_Q means little. Q is 2.85783 for ²H, −25.58 for ¹⁷O, 772 for ¹¹⁵In, 107 for ⁷¹Ga and 122 for ⁶⁷Zn, in mb (Pyykkö, Mol. Phys. 116, 1328, 2018), the last good to 8%. The cores are frozen, so their polarisation is left out. The atoms described are any H, any hydroxyl's O, the nearest metal to any H on metal and, where electrons are trapped, the nearby metal or pair of metals whose spheres gain most s electrons in r²SCAN. Beside an H, those must also match the metals that hold the electrons in our DFT code. If that leaves no O or no metal, the most changed one is added, which is that within 4 Å whose 1s level the defect moves most, up or down. In, Ga and Zn count as bonded to O within 2.65, 2.35 and 2.5 Å, and to H within 2.45, 2.2 and 2.25, and H to O within 1.3. Against PySCF's r²SCAN with all electrons in 11 small molecules, the gradients at In, Ga and Zn were on average 10 to 12% too small with the usual potentials, and 2 to 4% with semicore ones, which free the next s and p shells. With either they were about 4% too small at O, and 3% too large at H. In four cells of amorphous InGaZnO₄, semicore potentials raised In's by 10%, Ga's by 9% and Zn's by 4%. No value here is corrected for that. In five defects' cells with the usual potentials, a cutoff of 600 eV or four k-points moved an element's in r²SCAN by under 1% on average. No larger cell was tried, and no second code has repeated a film. Against seven measured couplings of Zn, Ga and O in crystalline oxides and hydroxides, r²SCAN's median miss was 20%, which misses our bar of 15%, LAK's 20% and HSE06's 18%. r²SCAN's were 20 to 26% too small at three Ga, 43% at the one Zn, and up to 17% too large at three O. With semicore potentials, which we tried afterwards, its median miss was 18%. We found none at In or H, or in a film."], "members": [{"member": "cell 2, site 145, In 9 (3 O and 1 H)", "r²SCAN": 159.0, "LAK": 154.0, "HSE06": 163.0}, {"member": "cell 4, site 73, In 24 (4 O and 1 H)", "r²SCAN": 158.0, "LAK": 156.0, "HSE06": 169.0}, {"member": "cell 5, site 86, In 10 (4 O and 1 H)", "note": "Its form leaves a lasting rearrangement of the film.", "r²SCAN": 187.0, "LAK": 185.0, "HSE06": 195.0}, {"member": "cell 7, site 103, In 27 (5 O and 1 H)", "r²SCAN": 212.0, "LAK": 209.0, "HSE06": 222.0}], "agreement": {"margin": 2.0, "all methods": {"on_each_member's_sign": {"agree": 4, "disagree": 0}, "on_each_pair's_order": {"agree": 5, "disagree": 0, "too_close_to_tell": 1}}, "LAK against r²SCAN": {"on_each_member's_sign": {"agree": 4, "disagree": 0}, "on_each_pair's_order": {"agree": 5, "disagree": 0, "too_close_to_tell": 1}, "mean_difference": -3.0, "mean_absolute_difference_as_percent_of_the_mean_size": 1.7, "mean_absolute_difference_in_changes_between_members_as_percent_of_their_mean_size": 5.3}, "HSE06 against r²SCAN": {"on_each_member's_sign": {"agree": 4, "disagree": 0}, "on_each_pair's_order": {"agree": 5, "disagree": 0, "too_close_to_tell": 1}, "mean_difference": 8.25, "mean_absolute_difference_as_percent_of_the_mean_size": 4.6, "mean_absolute_difference_in_changes_between_members_as_percent_of_their_mean_size": 12.1}}}, {"quantity": "the size of ¹¹⁵In's C_Q at the nearest metal to an H on metal at charge 0, in MHz", "methods_and_checks": ["Plane-wave PAW DFT in VASP 6.6.1, with the potentials In_d, Ga_d_GW, Zn, O and H, at 450 eV, in a periodic amorphous cell of about 72 metal atoms, made self-consistent at the one k-point (¼, ¼, ¼). Each run begins with a rough one in PBEsol, which in a charged cell gives a BRMIX warning, as it starts from neutral atoms. Every run is a single point at a structure that r²SCAN relaxed in our DFT code, in a cell that a learned potential had quenched. A defect's structure is a minimum from a search about one site. It needn't be the lowest there, nor its charge the stable one. The cell has one defect for about 100 O, and a uniform background cancels any charge. Its O are matched to the perfect film's by the least movement, which also names any vacant site, and a distance from the defect is from the nearest of that site and its H. r²SCAN and LAK are meta-GGAs, and HSE06 is a screened hybrid. A quadrupole coupling, as NMR sees it, is C_Q = eQV_zz/h, where V_zz is the largest principal value in size of the electric field gradient at the nucleus, with the atoms at rest and no spin. η is that tensor's asymmetry, from 0 to 1, and near 1 the sign of C_Q means little. Q is 2.85783 for ²H, −25.58 for ¹⁷O, 772 for ¹¹⁵In, 107 for ⁷¹Ga and 122 for ⁶⁷Zn, in mb (Pyykkö, Mol. Phys. 116, 1328, 2018), the last good to 8%. The cores are frozen, so their polarisation is left out. The atoms described are any H, any hydroxyl's O, the nearest metal to any H on metal and, where electrons are trapped, the nearby metal or pair of metals whose spheres gain most s electrons in r²SCAN. Beside an H, those must also match the metals that hold the electrons in our DFT code. If that leaves no O or no metal, the most changed one is added, which is that within 4 Å whose 1s level the defect moves most, up or down. In, Ga and Zn count as bonded to O within 2.65, 2.35 and 2.5 Å, and to H within 2.45, 2.2 and 2.25, and H to O within 1.3. Against PySCF's r²SCAN with all electrons in 11 small molecules, the gradients at In, Ga and Zn were on average 10 to 12% too small with the usual potentials, and 2 to 4% with semicore ones, which free the next s and p shells. With either they were about 4% too small at O, and 3% too large at H. In four cells of amorphous InGaZnO₄, semicore potentials raised In's by 10%, Ga's by 9% and Zn's by 4%. No value here is corrected for that. In five defects' cells with the usual potentials, a cutoff of 600 eV or four k-points moved an element's in r²SCAN by under 1% on average. No larger cell was tried, and no second code has repeated a film. Against seven measured couplings of Zn, Ga and O in crystalline oxides and hydroxides, r²SCAN's median miss was 20%, which misses our bar of 15%, LAK's 20% and HSE06's 18%. r²SCAN's were 20 to 26% too small at three Ga, 43% at the one Zn, and up to 17% too large at three O. With semicore potentials, which we tried afterwards, its median miss was 18%. We found none at In or H, or in a film."], "members": [{"member": "cell 2, site 145, In 9 (3 O and 2 H)", "note": "Its form leaves a lasting rearrangement of the film.", "r²SCAN": 232.0, "LAK": 230.0, "HSE06": 244.0}, {"member": "cell 3, site 135, In 27 (5 O and 1 H)", "r²SCAN": 163.0, "LAK": 162.0, "HSE06": 173.0}, {"member": "cell 4, site 73, In 24 (4 O and 1 H)", "note": "Its form leaves a lasting rearrangement of the film. Its form lies over another that a wider search found at its site.", "r²SCAN": 164.0, "LAK": 160.0, "HSE06": 177.0}, {"member": "cell 4, site 73, from a later search, In 24 (4 O and 1 H)", "note": "Its form leaves a lasting rearrangement of the film.", "r²SCAN": 168.0, "LAK": 165.0, "HSE06": 183.0}, {"member": "cell 5, site 86, In 10 (4 O and 2 H)", "r²SCAN": 103.0, "LAK": 102.0, "HSE06": 111.0}, {"member": "cell 5, site 86, In 2 (5 O and 1 H)", "r²SCAN": 283.0, "LAK": 280.0, "HSE06": 295.0}, {"member": "cell 7, site 103, In 27 (5 O and 1 H)", "r²SCAN": 225.0, "LAK": 223.0, "HSE06": 236.0}, {"member": "cell 7, site 103, In 5 (4 O and 1 H)", "r²SCAN": 229.0, "LAK": 229.0, "HSE06": 238.0}], "agreement": {"margin": 2.0, "all methods": {"on_each_member's_sign": {"agree": 8, "disagree": 0}, "on_each_pair's_order": {"agree": 25, "disagree": 0, "too_close_to_tell": 3}}, "LAK against r²SCAN": {"on_each_member's_sign": {"agree": 8, "disagree": 0}, "on_each_pair's_order": {"agree": 26, "disagree": 0, "too_close_to_tell": 2}, "mean_difference": -2.0, "mean_absolute_difference_as_percent_of_the_mean_size": 1.0, "mean_absolute_difference_in_changes_between_members_as_percent_of_their_mean_size": 2.4}, "HSE06 against r²SCAN": {"on_each_member's_sign": {"agree": 8, "disagree": 0}, "on_each_pair's_order": {"agree": 26, "disagree": 0, "too_close_to_tell": 2}, "mean_difference": 11.2, "mean_absolute_difference_as_percent_of_the_mean_size": 5.7, "mean_absolute_difference_in_changes_between_members_as_percent_of_their_mean_size": 4.1}}}]}